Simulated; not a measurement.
{"formula": "Zr3Ni4Bi2Sb2", "space_group": "I-42m", "property": "infrared spectrum", "method": {"name": "r²SCAN, from the harmonic vibrations at Γ and the Born charges", "program": "dft", "known_error": "In our tests of r²SCAN on 200 measured infrared and Raman lines of 41 crystals, half of the frequencies were within 1.6% and nine in ten within 7%, soft ones worst, but no intensity was compared with a measurement."}, "notes": ["By symmetry, the optical modes are 3A1 + 2B1, seen in Raman spectra alone; 5B2 + 9E, seen in both Raman and infrared spectra; and 2A2, seen in neither.", "Only a few kinds of bond are examined in naming a mode's motion, so it may also stretch others.", "The lines are at their harmonic, transverse frequencies. Stability away from Γ wasn't calculated. Intensities are areas, averaged over directions and for a mole of the formula as it's written. A relative one has the largest as 100, and is null where symmetry forbids the line. Brackets give the direction of the field that is absorbed. Only the main shares of the kinetic energy are given.", "The values leave out spin–orbit coupling.", "The remaining notes are on the crystal's structure and ground state.", "Without spin–orbit coupling, the gap in r²SCAN of a compound of Pb, Bi or Po can be far wider than the real one, as it is in PbTe and Bi₂Te₃."], "values": {"infrared_active_lines": 14, "strongest_line_cm-1": 225, "its_intensity_km_per_mol": 1320, "total_intensity_km_per_mol": 2656, "highest_polar_longitudinal_frequency_cm-1": 252, "lines": [{"frequency_cm-1": 74, "symmetry": "E (⊥ c)", "relative_intensity": 0, "raman_active": true, "kinetic_energy": "Bi 86%"}, {"frequency_cm-1": 100, "symmetry": "B2 (∥ c)", "relative_intensity": 0, "raman_active": true, "kinetic_energy": "Sb 43%, Bi 29%, Zr 27%"}, {"frequency_cm-1": 101, "symmetry": "E (⊥ c)", "relative_intensity": 0, "raman_active": true, "kinetic_energy": "Bi 50%, Sb 24%, Zr 22%"}, {"frequency_cm-1": 114, "symmetry": "A1", "relative_intensity": null, "raman_active": true, "kinetic_energy": "Sb 90%"}, {"frequency_cm-1": 118, "symmetry": "E (⊥ c)", "relative_intensity": 0, "raman_active": true, "kinetic_energy": "Sb 58%, Zr 39%"}, {"frequency_cm-1": 120, "symmetry": "A2", "relative_intensity": null, "raman_active": false, "kinetic_energy": "Bi 94%"}, {"frequency_cm-1": 163, "symmetry": "E (⊥ c)", "relative_intensity": 0, "raman_active": true, "kinetic_energy": "Ni 65%, Zr 29%"}, {"frequency_cm-1": 167, "symmetry": "B2 (∥ c)", "relative_intensity": 0, "raman_active": true, "kinetic_energy": "Zr 52%, Sb 28%, Ni 15%"}, {"frequency_cm-1": 171, "symmetry": "E (⊥ c)", "relative_intensity": 0, "raman_active": true, "kinetic_energy": "Ni 65%, Zr 23%"}, {"frequency_cm-1": 174, "symmetry": "B1", "relative_intensity": null, "raman_active": true, "kinetic_energy": "Ni 57%, Zr 43%", "motion": "stretches Ni–Bi"}, {"frequency_cm-1": 193, "symmetry": "B2 (∥ c)", "relative_intensity": 1, "raman_active": true, "kinetic_energy": "Ni 38%, Zr 36%, Bi 25%"}, {"frequency_cm-1": 199, "symmetry": "E (⊥ c)", "relative_intensity": 11, "raman_active": true, "kinetic_energy": "Ni 31%, Zr 30%, Sb 23%"}, {"frequency_cm-1": 206, "symmetry": "B2 (∥ c)", "relative_intensity": 15, "raman_active": true, "kinetic_energy": "Ni 76%, Zr 19%", "motion": "stretches Ni–Sb"}, {"frequency_cm-1": 209, "symmetry": "B1", "relative_intensity": null, "raman_active": true, "kinetic_energy": "Zr 57%, Ni 43%"}, {"frequency_cm-1": 212, "symmetry": "A1", "relative_intensity": null, "raman_active": true, "kinetic_energy": "Ni 90%", "motion": "stretches Ni–Sb"}, {"frequency_cm-1": 215, "symmetry": "A2", "relative_intensity": null, "raman_active": false, "kinetic_energy": "Ni 94%", "motion": "stretches Ni–Bi"}, {"frequency_cm-1": 215, "symmetry": "A1", "relative_intensity": null, "raman_active": true, "kinetic_energy": "Ni 100%", "motion": "stretches Ni–Bi and Ni–Sb"}, {"frequency_cm-1": 225, "symmetry": "E (⊥ c)", "relative_intensity": 100, "raman_active": true, "kinetic_energy": "Ni 52%, Zr 44%"}, {"frequency_cm-1": 226, "symmetry": "E (⊥ c)", "relative_intensity": 19, "raman_active": true, "kinetic_energy": "Ni 38%, Zr 37%, Sb 19%", "motion": "stretches Ni–Sb"}, {"frequency_cm-1": 234, "symmetry": "B2 (∥ c)", "relative_intensity": 49, "raman_active": true, "kinetic_energy": "Ni 50%, Zr 42%"}, {"frequency_cm-1": 238, "symmetry": "E (⊥ c)", "relative_intensity": 3, "raman_active": true, "kinetic_energy": "Zr 45%, Sb 32%, Ni 23%"}]}, "structure": {"cell": {"a": 6.12, "c": 12.205}, "sites": [["Zr", "2a", 0, 0, 0], ["Zr", "4d", 0, 0.5, 0.25], ["Ni", "8i", 0.2379, 0.2379, 0.1334], ["Bi", "4c", 0, 0.5, 0], ["Sb", "4e", 0, 0, 0.2619]], "relaxed_in": "r²SCAN", "starting_structure": "a calculated one from the Open Quantum Materials Database"}, "ground_state": {"method": "r²SCAN", "program": "dft", "energy_above_hull_meV_per_atom": 0, "magnetic_order": "none"}, "notes_on_the_results": {"notes": ["The Born charges, as means over directions and each element's atoms, are 2.57 for Zr, −3.05 for Ni, 0.97 for Bi and 1.28 for Sb. A line's dipole needn't follow from the mean Born charges, since their principal values run from 0.69 to 1.43 for Bi."]}, "run_times": {"this_property": ["r²SCAN DFPT Γ-point phonons, permittivity and Born charges with their ground state (11 atoms, 5×5×5 k-mesh, further k-points of its own for the field's response): 3.5 min on 16 vCPUs (Intel Xeon)."]}}